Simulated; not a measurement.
{"material": "amorphous Zr₇₇Ti₂₃ oxide", "nominal_atomic_percent": {"O": 66.67, "Ti": 7.67, "Zr": 25.67}, "how_its_cells_were_made": "The learned potential PET-MAD-S 1.6 cooled 6 melts of about 102 atoms (starting temperature 3500 to 3900 K) at 79 to 240 K/ps, with its pressure corrected to DFT's, to 45% of their starting temperature, and then to 300 K in a few ps. VASP, in r²SCAN+rVV10 without spin, then relaxed each glass's atoms and volume at 0 K. Springs kept the hot anions from pairing. So fast a quench leaves more disorder than a real glass has, and the composition may really crystallise or unmix.", "cell": "Number 1 of 6. One cell's values scatter about the glass's.", "atoms_in_the_cell": {"O": 68, "Ti": 8, "Zr": 26}, "structure": {"method": "A learned potential's quench, last relaxed in r²SCAN+rVV10 by our DFT code.", "cubic_cell_side_angstrom": 10.714, "positions_angstrom": {"O": [[10.09, 4.3, 0.71], [8.06, 7.71, 0.87], [3.41, 1.66, 3.93], [4.84, 6.6, 6.6], [10.52, 2.83, 9.08], [1.02, 3.12, 3.65], [4.37, 8.58, 8.26], [8.02, 9.73, 9.76], [8.58, 10.04, 2.07], [7.92, 2.85, 9.75], [5.42, 2.25, 9.19], [2.44, 4.29, 0.36], [5.71, 10.67, 8.02], [2.25, 6.69, 6.68], [6.36, 0.41, 1.36], [0.72, 1.7, 1.51], [2.56, 7.41, 0.96], [0.77, 9.27, 1.28], [8.26, 2.12, 1.51], [4.17, 1.7, 0.76], [6.17, 1.66, 5.74], [8.33, 5.62, 10.01], [0.88, 8.15, 3.8], [3.88, 6.93, 3.26], [7.62, 8.85, 7.29], [5.91, 4.89, 3.95], [2.96, 1.21, 6.95], [8.06, 0.81, 7.36], [7.98, 5.49, 5.58], [5.04, 6.58, 0.41], [0.59, 5.53, 4.76], [10.34, 0.24, 10.24], [2.25, 6.79, 9.26], [8.6, 3.19, 6.89], [0.49, 0.27, 4.24], [0.16, 2.83, 6.13], [9.28, 5.23, 3.24], [5.4, 3.97, 0.55], [1.45, 5.73, 2.46], [2.34, 1.41, 9.45], [2.41, 3.74, 8.2], [10.34, 6.93, 1.3], [10.06, 5.51, 7.06], [2.97, 9.74, 10.15], [3.06, 4.2, 5.35], [7.19, 5.37, 1.68], [6.46, 7.21, 8.85], [3.23, 8.74, 4.63], [10.59, 0.52, 7.18], [5.02, 9.27, 5.93], [6.26, 10.2, 3.84], [9.16, 7.71, 3.9], [7.09, 4.8, 8.04], [3.68, 4.1, 2.89], [6.21, 7.49, 2.73], [8.6, 10.64, 5.01], [4.52, 4.91, 8.99], [10.36, 8.41, 9.27], [2.26, 9.34, 7.3], [5.97, 2.15, 3.09], [6.66, 7.66, 5.07], [5.18, 3.76, 6.58], [10.26, 8.53, 6.64], [0.06, 5.69, 9.36], [4.53, 9.29, 2.35], [2.5, 10.71, 2.26], [8.86, 2.41, 4.42], [5.57, 9.09, 10.54]], "Ti": [[1.54, 1.37, 3.32], [2.09, 4.52, 3.78], [6.44, 9.14, 8.92], [3.4, 8.23, 6.5], [8.85, 5.72, 1.02], [9.34, 1.56, 6.12], [10.7, 6.54, 3.32], [5.09, 8.45, 4.11]], "Zr": [[6.41, 2.21, 0.36], [3.78, 7.84, 10.1], [10.16, 9.24, 4.78], [7.76, 1.02, 3.18], [6.65, 10.4, 6.03], [4.95, 5.54, 2.22], [6.81, 6.69, 6.87], [9.66, 8.98, 0.53], [0.59, 7.02, 7.9], [9.68, 4.32, 5.24], [2.51, 8.52, 2.63], [3.58, 5.05, 7.14], [6.64, 2.69, 7.57], [9.4, 9.86, 8.16], [6.27, 5.43, 9.96], [6.69, 9.05, 1.53], [9.86, 2.32, 0.27], [9.29, 4.41, 8.63], [3.6, 3.21, 9.96], [4.52, 0.69, 2.45], [4.86, 3.18, 4.61], [1.28, 5.86, 0.28], [1.33, 2.12, 7.64], [1.57, 0.18, 0.35], [7.53, 6.27, 3.76], [3.6, 10.63, 8.3]]}}, "density": {"method": "The volume that VASP's r²SCAN+rVV10 gave after the learned potential's quench.", "known_error": "It was 4% from the measured density (root mean square) in 45 oxide glasses and dense films.", "g_per_cm3": 5.19}, "thermal_conductivity": {"method": "Calculated by the harmonic theory of Allen and Feldman, in r²SCAN+rVV10 without spin, by our plane-wave PAW DFT code. That relaxed the cell's atoms again at its volume, to 0.003 eV/Å, and found its force constants by perturbation theory, at 500 eV and Γ. They were interpolated to 4×4×4 wavevectors, with the long-ranged forces of the Born charges. A mode's diffusivity sums its couplings to the others by the heat flux, and we gave that sum's delta function a Gaussian's standard deviation of 1.2 meV, which is four spacings of the lower half of the modes. The modes have Bose–Einstein statistics, and the structure is frozen at every temperature. Anharmonicity, the long free paths of sound waves, any electrons' heat and a film's interfaces are left out.", "known_error": "It usually reads low, and it failed its check on films. For about 55 bulk oxide glasses at room temperature, it gave a median 0.8 of the measured value, and 0.65 to 1.1 for eight in ten. About a quarter of those were measured as diffusivities, which we multiplied by our own heat capacities. For 19 oxide and nitride films the median was 0.8 too, but that range was 0.5 to 1.6, and it predicted the changes between one laboratory's films no better than assuming none. In–Zn and In–Ga–Zn oxides read 0.45 to 0.75, and no oxide of Hf or Zr could be checked. Other temperatures are nearly unchecked, and the cold values can be much lower still, as Si₃N₄'s was at 100 K.", "at_300_k_w_per_m_k": 1.05, "along_x_y_and_z_at_300_k_w_per_m_k": [1.09, 1.04, 1.02], "by_temperature_w_per_m_k": {"100 K": 0.484, "150 K": 0.704, "200 K": 0.862, "250 K": 0.972, "300 K": 1.05, "400 K": 1.15, "500 K": 1.2, "600 K": 1.23}}, "dielectric_response": {"method": "Perturbation theory in r²SCAN+rVV10 by our DFT code, on a shifted 2×2×2 mesh, with the ions' part from the harmonic modes at Γ. One soft mode can dominate that part in a cell.", "known_error": "These weren't themselves checked against measurements. In 356 oxide cells both constants were a median 2% above those of a method in VASP, whose static constant erred by about 25% against measured oxides. That one was 1.6 to 1.8 times too high for five of nine films with much La or Zr, and only 0.4 to 0.6 of the four highest measured constants, those of Nb₂O₅, SrTa₂O₆, LaLuO₃ and a bismuth borate.", "electronic_dielectric_constant": 4.95, "static_dielectric_constant": 23.0, "mean_born_charges_e": {"O": -2.58, "Ti": 4.78, "Zr": 5.28}}, "notes_on_the_results": {"remarks": ["2 of the 6 melts showed Bragg peaks at first, and ended amorphous only when cooled again, faster."]}, "run_times": ["r²SCAN+rVV10 relaxation, perturbation theory with a field and Allen–Feldman sums in our DFT code (102 atoms): 610 s on 16 vCPUs (AMD EPYC)."]}